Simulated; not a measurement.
{"formula": "Ac2BiH3", "space_group": "C2/m", "property": "spin–orbit splittings at the band edges", "method": {"name": "r²SCAN with spin–orbit coupling", "program": "dft", "known_error": "In our tests on 11 semiconductors with no atom heavier than tellurium, r²SCAN's split-off energies were typically 5% under the measured ones (in Carrier and Wei, arXiv:cond-mat/0403409), while its gaps are usually too narrow, and its spin splittings have had only one test against measurement (Sakano et al., arXiv:1205.3005)."}, "notes": ["The bands, and so the gap, were made self-consistent with spin–orbit coupling, with no atom moved.", "The crystal has an inversion, which with time reversal keeps every level twofold, so no band's spins are split.", "Coordinates of k are in the reciprocal axes of the conventional cell.", "The remaining notes are on the crystal's structure and ground state.", "Without spin–orbit coupling, the gap in r²SCAN of a compound of Pb, Bi or Po can be far wider than the real one, as it is in PbTe and Bi₂Te₃.", "With spin–orbit coupling a gap in r²SCAN is usually too narrow, so it needn't be nearer the real one than the gap without."], "structure": {"cell": {"a": 16.683, "b": 4.363, "c": 7.901, "beta": 114.81}, "sites": [["Ac", "4i", 0.0276, 0, 0.2652], ["Ac", "4i", 0.2961, 0, 0.3107], ["Bi", "4i", 0.3681, 0, 0.9513], ["H", "4i", 0.0946, 0, 0.6202], ["H", "4i", 0.193, 0, 0.4776], ["H", "4i", 0.4371, 0, 0.5819]], "relaxed_in": "r²SCAN", "starting_structure": "a calculated one from the Alexandria database"}, "values": {"r²SCAN_gap_without_the_coupling_eV": 1.01, "r²SCAN_gap_with_the_coupling_eV": 0.68, "valence_top_at": "near k = (0, 0.03, 0)", "conduction_bottom_at": "near k = (0.99, 0.24, 0)", "valence_spin_splitting_meV": 0, "valence_spin_splitting_coefficient_α_eV_Å": 0, "conduction_spin_splitting_meV": 0, "conduction_spin_splitting_coefficient_α_eV_Å": 0}, "ground_state": {"method": "r²SCAN", "program": "dft", "energy_above_hull_meV_per_atom": 21, "magnetic_order": "none"}, "notes_on_the_results": {"notes": ["Without the coupling, neither edge is a threefold level that lies clear of the other bands, so no split-off energy is given."]}, "run_times": {"this_property": ["r²SCAN+SOC single point with band energies (12 atoms, 48 k-points, with a search for the band edges over many further k-points): 8.8 min on 16 vCPUs (Intel Xeon)."]}}